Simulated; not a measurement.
{"formula": "Pu4C2Cl5", "space_group": "Immm", "property": "electric field gradients and quadrupole couplings", "method": {"name": "r²SCAN", "program": "dft", "known_error": "In our tests on 74 crystals, none a known magnet or with a U, 83 quadrupole couplings lay typically 10% from the measured ones, but small ones can be far off, and in four salts with nearly degenerate d orbitals Fe's Mössbauer splittings were mostly 1.6 to 3 times too large."}, "notes": ["The gradients are for atoms at rest. Vzz is the tensor's principal value of largest size. A coupling is the size of eQVzz/h, for the isotope's tabulated quadrupole moment Q (Stone, IAEA, INDC(NDS)-0833, 2021). A site's number counts its element's sites in the structure's order.", "Spin–orbit coupling is left out, which can move the gradients at and beside Pu. In our tests it moved some heavy elements' by next to nothing, and Bi's in Bi₂Se₃ by over half.", "The remaining notes are on the crystal's structure and ground state.", "A partly filled 5f shell has several states in r²SCAN, and a calculation can end in one that is up to 0.1 eV per atom above the lowest, with another gap and another ranking of the magnetic orders. In our tests, r²SCAN's volumes for metals with moments on plutonium ran from 6% too small to 10% too large.", "The ground state's moments on plutonium are the spins alone, without the orbital moments that spin–orbit coupling brings. The real moments on plutonium, and their order, may be quite different, and in many such metals they vanish.", "DFT can miss strong correlation in the 5f bands of plutonium, so the real states at the Fermi level may be quite different.", "Without a U, r²SCAN can turn an insulating oxide or halide with moments into a metal.", "r²SCAN can give a metal moments that are too large, or that the real one lacks, and can choose the wrong order."], "caution": "Some of these results are doubtful; see the notes after them.", "values": {"sites": {"Pu1": {"Vzz_1e21_V_per_m2": null}, "Pu2": {"Vzz_1e21_V_per_m2": null}, "C": {"Vzz_1e21_V_per_m2": -2.19, "asymmetry": 0.17}, "Cl1": {"Vzz_1e21_V_per_m2": -5.85, "asymmetry": 0.29, "Vzz_axis": "along c", "isotope": "35Cl", "quadrupole_coupling_size_MHz": 11.6, "highest_NQR_line_MHz": 5.86}, "Cl2": {"Vzz_1e21_V_per_m2": 2.34, "asymmetry": 0.2, "isotope": "35Cl", "quadrupole_coupling_size_MHz": 4.61, "highest_NQR_line_MHz": 2.32}}}, "structure": {"cell": {"a": 3.732, "b": 7.827, "c": 16.933}, "sites": [["Pu", "4g", 0, 0.2899, 0], ["Pu", "4i", 0, 0, 0.3231], ["C", "4i", 0, 0, 0.4584], ["Cl", "2b", 0, 0.5, 0.5], ["Cl", "8l", 0, 0.2237, 0.1665]], "relaxed_in": "r²SCAN", "starting_structure": "a calculated one from the Alexandria database"}, "ground_state": {"method": "r²SCAN", "program": "dft", "energy_above_hull_meV_per_atom": 0, "magnetic_order": "ferrimagnetic"}, "notes_on_the_results": {"notes": ["In 10²¹ V/m², Vzz comes out as +29.5 (asymmetry 0.04) at Pu1 and −12.2 (asymmetry 0.03) at Pu2. That isn't given as a value, since the f shell may be partly filled, and this calculation can't be relied on for which of its orbitals are filled.", "By Löwdin's projections, Cl1's p orbital along the axis of Vzz holds 1.85 electrons, and the two across it 1.74 each on average; Cl2's p orbital along the axis of Vzz holds 1.74 electrons, and the two across it 1.78 each on average. These counts move charge from anions to cations, so they compare only between sites with like neighbours, and to about 0.03 electron. In our tests an imbalance of under 0.2 electron followed the gradient poorly.", "At C, a coarser mesh of k-points may change the gradient by up to a quarter, or by 0.04 × 10²¹ V/m² where it is small.", "The gradients are those of the magnetic state, whose order, uneven filling of the orbitals or slight distortion can give a site a gradient or an asymmetry that the structure's symmetry forbids. Where it makes a site's atoms differ, the largest is given. Vzz runs from +1.99 to +2.34 at Cl2 and from +11.5 to +29.5 at Pu1. An NQR line leaves out the hyperfine field of that order, which would split it.", "The remaining notes are on the crystal's structure and ground state.", "In its magnetic order, a distortion shifts atoms by up to 0.05 Å, which is averaged out in the structure that is given.", "Spin–orbit coupling takes the ground state's density of states at the Fermi level from 0.47 to 0.82 per eV per atom. So large a change may come from a sharp peak, and is then unreliable."]}, "run_times": {"this_property": ["r²SCAN single point with electric field gradients, 2 runs (11 atoms, spin-polarised): 3.5 min (400 k-points) and 5.0 min (784 k-points) on 16 vCPUs (Intel Xeon).", "r²SCAN single point (11 atoms, 480 k-points, spin-polarised): 4.0 min on 16 vCPUs (Intel Xeon).", "Together these used 3.3 vCPU-hours."]}}